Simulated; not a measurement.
{"material": "Cr(110) on TiO₂-ended SrTiO₃(001) (cubic perovskite structure)", "family": "metal films on oxides and halides", "design": {"metal": "Cr(110)", "substrate": "SrTiO3(001):TiO2"}, "interface": "Cr(110) on TiO₂-ended SrTiO₃(001) (cubic perovskite structure)", "metal_structure": "bcc", "model": "A clean film on a clean face, at 0 K. It is strained to a common cell with at least six of its atoms to a layer, and never to a smaller one or a multiple of that, even where the two lattices match, so it usually meets the face at many different sites. The work of adhesion is the work to part them, or twice the metal's surface energy if that is less. The contact angle follows from it by the Young–Dupré equation.", "method": "r²SCAN+rVV10 with PAW at 450 eV, in our DFT code. The learned potential PET-MAD searched for the face's reconstruction and the film's placing, and DFT relaxed the lowest that it found, with the ceramic's lower half held and the film's outer layers rigid. There is no dipole correction. Each material's crystal and surface energy, and an insulator's band edges, were calculated once beforehand, and aren't among this design's timed runs.", "check_against_measurements": {"summary": "The work of adhesion was compared with published wetting, mostly read at second hand (Harding 1970, Ogino 1973, Li 1992, Gladkikh 2015, and others). Nearly all is of liquid drops, whose works were divided by 0.78, the median ratio of the liquids' measured tensions to the calculated surface energies. On 46 pairs, changes were 0.73 J/m² off, against 0.84 for predicting none, but changes of substrate alone were no better than predicting none, and Fe, Co and Ni on silica came out about 1 J/m² too low. So the least change is supported only for a change of metal. A single contact angle, fitted to all pairs, does better, at 0.60. Pairs that reacted in the laboratory were left out, though some are allowed here, such as Ti on MgO. The angle was not scored, and the height and the barrier are unchecked. Three pairs that were found later, on Y₂O₃ and BaTiO₃, were missed by 0.4 to 0.6 J/m², and leave those figures nearly as they are. Only 16 of the listed crystals were compared, so the rest are unchecked, as are films of Sb, Bi and compounds.", "properties": {"work of adhesion": {"bar": "missed, with an error in a change of 0.73 J/m² where at most 0.45 was allowed, and 73% of signs right where 80% were needed", "least_change_taken_as_resolved": "0.8 J/m²"}}, "failed": {"a work of adhesion's change between two substrates": "an error in a change of 0.68 J/m², against a bar of 0.45 and 0.60 for predicting no change"}}, "warnings": ["A barrier below about 1 eV may be no barrier at all, since r²SCAN's Fermi level stops near its own conduction edge, which lies up to 0.8 eV below HSE06's.", "This method makes chromium far too magnetic, with 2.4 to 2.8 μB inside test films and a lattice constant of 2.945 Å in our DFT code, and 2.7 μB and 2.950 Å for the crystal in VASP, against a measured 0.62 μB and 2.884 Å (as quoted by Harris-Lee et al. 2021, arXiv:2103.02532). Held nonmagnetic, in cells of other strains, its surface energy was a quarter higher, and its work to part about 0.1 J/m² higher on three oxides and 1.0 higher on one nitride. So its values needn't be real chromium's.", "The pair was screened for reactions by a potential with no spin, which can miss this metal's.", "There is no Hubbard U, and no spin unless the metal is a magnet, so electrons that pass to the oxide's cations are poorly described."], "caution": "Some of these results are doubtful; see the notes after them.", "work_of_adhesion_J_per_m2": 1.91, "work_to_part_J_per_m2": 1.91, "work_to_part_before_sides_relax_J_per_m2": 2.84, "work_to_part_by_PET_MAD_J_per_m2": 2.27, "given_back_as_sides_relax_J_per_m2": {"film": 0.14, "ceramic": 0.78}, "contact_angle_degrees": 113, "metal_surface_energy_J_per_m2": 3.13, "ceramic_surface_energy_mean_of_both_faces_J_per_m2": 1.43, "first_layer_above_highest_ceramic_atom_angstrom": 1.47, "first_layer_to_nearest_ceramic_atom": {"Cr–Sr": {"least_angstrom": 4.21, "mean_angstrom": 4.48, "film_atoms": 12, "film_atoms_near_the_least": 10, "near_means_within_angstrom": 0.35}, "Cr–O": {"least_angstrom": 2.03, "mean_angstrom": 2.17, "film_atoms": 12, "film_atoms_near_the_least": 10, "near_means_within_angstrom": 0.35}, "Cr–Ti": {"least_angstrom": 2.55, "mean_angstrom": 2.78, "film_atoms": 12, "film_atoms_near_the_least": 10, "near_means_within_angstrom": 0.35}}, "in_the_top_angstrom_of_a_cell_of_the_bare_face": "2 O and 1 Ti", "area_angstrom2": 75.9, "film_principal_strains": [0.0461, -0.0137], "angle_as_laid_between_film_shortest_in_plane_bond_and_face_shortest_repeat_degrees": 7.1, "k_mesh": [3, 3, 1], "electron_barrier_with_HSE06_edges_eV": -0.06, "ceramic_HSE06_gap_on_its_mesh_eV": 3.36, "barrier_range_over_the_middle_atoms_eV": 0.67, "barrier_definition": "The bulk's HSE06 conduction edge, lined up on the electrostatic potential at the slab's middle atoms, less the slab's r²SCAN+rVV10 Fermi level. The range is the span of those atoms' line-ups. That span is between single sites of a thin, relaxed slab, and isn't the mean's error. In 173 test designs the innermost atoms alone moved the mean by at most about 0.25 eV.", "bulk_HSE06_and_r2SCAN_edges_seconds_on_16_CPUs": 19, "structure_relaxed_by_PET_MAD": {"cell_angstrom": [[3.897, 7.794, 0.0], [-7.794, 3.897, 0.0], [0.0, 0.0, 28.714]], "elements": ["Sr", "Sr", "Sr", "Sr", "Sr", "O", "O", "O", "O", "O", "Ti", "Ti", "Ti", "Ti", "Ti", "O", "O", "O", "O", "O", "O", "O", "O", "O", "O", "Sr", "Sr", "Sr", "Sr", "Sr", "O", "O", "O", "O", "O", "Ti", "Ti", "Ti", "Ti", "Ti", "O", "O", "O", "O", "O", "O", "O", "O", "O", "O", "Sr", "Sr", "Sr", "Sr", "Sr", "O", "O", "O", "O", "O", "Ti", "Ti", "Ti", "Ti", "Ti", "O", "O", "O", "O", "O", "O", "O", "O", "O", "O", "Cr", "Cr", "Cr", "Cr", "Cr", "Cr", "Cr", "Cr", "Cr", "Cr", "Cr", "Cr", "Cr", "Cr", "Cr", "Cr", "Cr", "Cr", "Cr", "Cr", "Cr", "Cr", "Cr", "Cr", "Cr", "Cr", "Cr", "Cr", "Cr", "Cr", "Cr", "Cr", "Cr", "Cr", "Cr", "Cr", "Cr", "Cr", "Cr", "Cr", "Cr", "Cr", "Cr", "Cr", "Cr", "Cr", "Cr", "Cr"], "positions_angstrom": [[-3.896, 3.898, 5.688], [-3.896, 7.795, 5.688], [-7.793, 3.898, 5.688], [0.001, 3.898, 5.688], [0.001, 7.795, 5.688], [-1.949, 5.846, 5.5], [-1.949, 9.743, 5.5], [-5.846, 5.846, 5.5], [1.948, 5.846, 5.5], [-1.949, 1.948, 5.5], [-1.947, 5.846, 7.4], [-1.947, 9.743, 7.4], [-5.844, 5.846, 7.4], [1.95, 5.846, 7.4], [-1.947, 1.949, 7.4], [-3.897, 5.846, 7.446], [-3.897, 9.743, 7.446], [0.0, 1.949, 7.446], [0.0, 5.846, 7.446], [-3.897, 1.949, 7.446], [-1.947, 3.897, 7.447], [-1.947, 7.794, 7.447], [-5.844, 3.897, 7.447], [-5.844, 7.794, 7.447], [1.95, 7.794, 7.447], [-3.897, 3.897, 9.417], [-3.897, 7.794, 9.417], [0.0, 0.0, 9.417], [0.0, 3.897, 9.417], [0.0, 7.794, 9.417], [-1.949, 5.846, 9.417], [-1.949, 9.743, 9.417], [-5.846, 5.846, 9.417], [1.948, 5.846, 9.417], [-1.949, 1.948, 9.417], [-1.946, 5.862, 11.34], [-1.958, 9.726, 11.339], [-5.855, 5.858, 11.33], [1.945, 5.846, 11.303], [-1.944, 1.937, 11.331], [-3.898, 5.84, 11.434], [-3.898, 9.761, 11.38], [0.004, 1.95, 11.326], [0.011, 5.83, 11.38], [-3.887, 1.958, 11.434], [-1.947, 3.9, 11.469], [-1.942, 7.796, 11.298], [-5.836, 3.898, 11.471], [1.972, 3.907, 11.367], [1.937, 7.787, 11.368], [-3.898, 3.895, 13.259], [-3.884, 7.777, 13.242], [-3.878, 11.696, 13.218], [-0.017, 3.894, 13.22], [-0.011, 7.813, 13.241], [-1.881, 6.044, 13.349], [-2.004, 9.549, 13.353], [-5.975, 5.972, 13.36], [1.954, 5.846, 13.382], [-1.811, 1.83, 13.359], [-1.935, 5.805, 15.315], [-1.956, 9.788, 15.319], [-5.805, 5.743, 15.288], [1.957, 5.852, 15.282], [-1.979, 2.055, 15.288], [-3.894, 5.721, 15.222], [-3.96, 9.444, 15.481], [0.01, 1.959, 15.734], [0.081, 6.146, 15.485], [-3.884, 2.089, 15.229], [-1.692, 3.942, 15.226], [-1.932, 7.8, 15.921], [-6.09, 3.861, 15.225], [1.781, 3.886, 15.82], [2.139, 7.819, 15.801], [2.915, 9.01, 17.325], [4.49, 13.04, 17.306], [0.154, 10.309, 17.317], [1.996, 14.41, 17.59], [-2.218, 11.71, 17.334], [-0.621, 15.799, 17.233], [4.901, 10.482, 17.33], [3.35, 6.445, 17.306], [2.243, 11.686, 17.334], [0.653, 7.59, 17.23], [-0.132, 13.086, 17.316], [-1.96, 8.979, 17.592], [3.684, 11.045, 19.211], [1.794, 7.109, 19.145], [1.109, 12.334, 19.189], [-0.714, 8.436, 19.268], [-1.461, 13.679, 19.197], [-3.374, 9.763, 19.247], [4.133, 8.447, 19.211], [6.027, 12.38, 19.15], [1.485, 9.709, 19.195], [3.405, 13.625, 19.248], [-1.083, 11.058, 19.19], [0.745, 14.952, 19.268], [2.773, 9.094, 21.132], [4.721, 12.991, 21.132], [0.175, 10.393, 21.132], [2.123, 14.29, 21.132], [-2.423, 11.692, 21.132], [-0.475, 15.589, 21.132], [5.046, 10.393, 21.132], [3.098, 6.496, 21.132], [2.448, 11.692, 21.132], [0.5, 7.795, 21.132], [-0.15, 12.991, 21.132], [-2.099, 9.094, 21.132], [3.747, 11.042, 23.214], [1.798, 7.145, 23.214], [1.149, 12.342, 23.214], [-0.8, 8.444, 23.214], [-1.449, 13.64, 23.214], [-3.398, 9.743, 23.214], [4.072, 8.444, 23.214], [6.02, 12.342, 23.214], [1.474, 9.743, 23.214], [3.422, 13.64, 23.214], [-1.124, 11.042, 23.214], [0.824, 14.94, 23.214]]}, "structure_relaxed_by_DFT": {"cell_angstrom": [[3.897, 7.794, 0.0], [-7.794, 3.897, 0.0], [0.0, 0.0, 28.714]], "elements": ["Sr", "Sr", "Sr", "Sr", "Sr", "O", "O", "O", "O", "O", "Ti", "Ti", "Ti", "Ti", "Ti", "O", "O", "O", "O", "O", "O", "O", "O", "O", "O", "Sr", "Sr", "Sr", "Sr", "Sr", "O", "O", "O", "O", "O", "Ti", "Ti", "Ti", "Ti", "Ti", "O", "O", "O", "O", "O", "O", "O", "O", "O", "O", "Sr", "Sr", "Sr", "Sr", "Sr", "O", "O", "O", "O", "O", "Ti", "Ti", "Ti", "Ti", "Ti", "O", "O", "O", "O", "O", "O", "O", "O", "O", "O", "Cr", "Cr", "Cr", "Cr", "Cr", "Cr", "Cr", "Cr", "Cr", "Cr", "Cr", "Cr", "Cr", "Cr", "Cr", "Cr", "Cr", "Cr", "Cr", "Cr", "Cr", "Cr", "Cr", "Cr", "Cr", "Cr", "Cr", "Cr", "Cr", "Cr", "Cr", "Cr", "Cr", "Cr", "Cr", "Cr", "Cr", "Cr", "Cr", "Cr", "Cr", "Cr", "Cr", "Cr", "Cr", "Cr", "Cr", "Cr"], "positions_angstrom": [[-3.896, 3.898, 5.688], [-3.896, 7.795, 5.688], [-7.793, 3.898, 5.688], [0.001, 3.898, 5.688], [0.001, 7.795, 5.688], [-1.949, 5.846, 5.5], [-1.949, 9.743, 5.5], [-5.846, 5.846, 5.5], [1.948, 5.846, 5.5], [-1.949, 1.948, 5.5], [-1.947, 5.846, 7.4], [-1.947, 9.743, 7.4], [-5.844, 5.846, 7.4], [1.95, 5.846, 7.4], [-1.947, 1.949, 7.4], [-3.897, 5.846, 7.446], [-3.897, 9.743, 7.446], [0.0, 1.949, 7.446], [0.0, 5.846, 7.446], [-3.897, 1.949, 7.446], [-1.947, 3.897, 7.447], [-1.947, 7.794, 7.447], [-5.844, 3.897, 7.447], [-5.844, 7.794, 7.447], [1.95, 7.794, 7.447], [-3.897, 3.897, 9.417], [-3.897, 7.794, 9.417], [0.0, 0.0, 9.417], [0.0, 3.897, 9.417], [0.0, 7.794, 9.417], [-1.949, 5.846, 9.417], [-1.949, 9.743, 9.417], [-5.846, 5.846, 9.417], [1.948, 5.846, 9.417], [-1.949, 1.948, 9.417], [-1.958, 5.859, 11.315], [-1.941, 9.729, 11.316], [-5.858, 5.848, 11.309], [1.949, 5.845, 11.303], [-1.937, 1.946, 11.307], [-3.916, 5.838, 11.406], [-3.889, 9.746, 11.392], [-0.001, 1.947, 11.34], [-0.009, 5.843, 11.399], [-3.88, 1.956, 11.409], [-1.948, 3.905, 11.468], [-1.949, 7.794, 11.318], [-5.848, 3.888, 11.473], [1.953, 3.899, 11.374], [1.942, 7.792, 11.378], [-3.897, 3.897, 13.271], [-3.917, 7.805, 13.214], [-3.902, 11.651, 13.247], [0.004, 3.936, 13.246], [0.017, 7.783, 13.215], [-2.003, 6.028, 13.36], [-1.912, 9.555, 13.365], [-5.964, 5.939, 13.374], [1.958, 5.84, 13.332], [-1.833, 1.865, 13.372], [-1.884, 5.814, 15.227], [-2.014, 9.77, 15.235], [-5.796, 5.798, 15.231], [1.942, 5.849, 15.214], [-2.0, 1.989, 15.226], [-3.917, 5.692, 15.314], [-3.939, 9.682, 15.251], [-0.004, 1.942, 15.854], [0.031, 5.902, 15.212], [-3.88, 2.1, 15.31], [-1.766, 3.928, 15.257], [-1.951, 7.788, 15.988], [-6.028, 3.862, 15.256], [1.92, 3.857, 15.626], [1.957, 7.834, 15.595], [2.894, 8.952, 17.434], [4.592, 13.009, 17.51], [0.15, 10.343, 17.359], [2.054, 14.351, 17.665], [-2.327, 11.656, 17.381], [-0.614, 15.594, 17.378], [4.91, 10.511, 17.434], [3.231, 6.452, 17.5], [2.341, 11.715, 17.376], [0.633, 7.766, 17.386], [-0.141, 13.022, 17.36], [-2.033, 9.015, 17.667], [3.704, 11.022, 19.513], [1.82, 7.142, 19.521], [1.125, 12.324, 19.524], [-0.768, 8.436, 19.575], [-1.467, 13.636, 19.493], [-3.389, 9.729, 19.553], [4.106, 8.444, 19.512], [5.992, 12.324, 19.521], [1.482, 9.73, 19.494], [3.407, 13.634, 19.553], [-1.109, 11.042, 19.525], [0.787, 14.928, 19.575], [2.768, 9.084, 21.608], [4.717, 12.982, 21.608], [0.17, 10.383, 21.608], [2.119, 14.28, 21.608], [-2.428, 11.682, 21.608], [-0.479, 15.58, 21.608], [5.042, 10.383, 21.609], [3.093, 6.486, 21.609], [2.444, 11.682, 21.609], [0.495, 7.785, 21.609], [-0.154, 12.982, 21.609], [-2.103, 9.084, 21.609], [3.743, 11.033, 23.691], [1.794, 7.136, 23.691], [1.145, 12.332, 23.691], [-0.804, 8.435, 23.691], [-1.453, 13.631, 23.691], [-3.402, 9.734, 23.691], [4.068, 8.435, 23.691], [6.016, 12.332, 23.691], [1.469, 9.734, 23.691], [3.418, 13.631, 23.691], [-1.129, 11.033, 23.691], [0.82, 14.93, 23.691]]}, "notes_on_the_results": {"known_limit": "The size of a negative barrier is unsure. Such a value says only that this method finds no barrier, with r²SCAN+rVV10's Fermi level above even HSE06's bulk conduction edge. Electrons can then enter the ceramic and bend its bands over 1 to 3 nm, so the value depends on the depth at which it's read, which here is the middle of a thin slab. On TiO₂ and titanates, and less so on NaTaO₃ and WO₃, a negative value may come more from the line-up than from bending, as it depends on which atoms place the edge. Which atoms place the edge correctly wasn't established.", "warnings": ["The ceramic's top, from which the height is taken, is at its highest O, and 0.74 Å above the bare face's. Of the atoms in its outer 1 Å, 4 of 10 O have risen by 0.36 to 0.75 Å. The rest have kept their heights within 0.1 Å."]}, "run_times": ["search of a film's placings with PET-MAD (123 atoms): 80 s on 16 vCPUs (Intel Xeon).", "r²SCAN+rVV10 relaxation of a slab in our DFT code (123 atoms): 1,357 s on 60 vCPUs (AMD EPYC).", "r²SCAN+rVV10 relaxation of a slab in our DFT code, 6 runs (48 to 75 atoms): 64 to 1,407 s each on 16 vCPUs (AMD EPYC, Intel Xeon).", "r²SCAN+rVV10 levels of a slab in our DFT code (123 atoms): 148 s on 60 vCPUs (AMD EPYC)."]}